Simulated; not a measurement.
{"material": "AlN with Mg on 8.33% of the cation sites and Zr on 8.33% of the cation sites, as a (0001) film at -3% biaxial strain", "series": ["AlN with 4 Mg on cation sites and 4 X on cation sites, in a cell of 48 formula units, as a film at -3% strain: the element X changes", "AlN with 4 Mg on cation sites and 4 Zr on cation sites, in a cell of 48 formula units, as a film: the strain changes", "AlN with 4 X on cation sites and 4 Zr on cation sites, in a cell of 48 formula units, as a film at -3% strain: the element X changes", "AlN with n Mg on cation sites and n Zr on cation sites, in a cell of 48 formula units, as a film at -3% strain: the number n changes"], "method": "Plane-wave PAW DFT in our DFT code, with static nuclei, in a neutral periodic cell of 48 formula units, Al40Mg4Zr4N48. Structures were searched with the learned potential PET-MAD, which also proposed the steps, and relaxed on r²SCAN+rVV10's forces at the k-point (¼, ¼, ¼). Values in r²SCAN, PBEsol and LDA are each relaxed again in that functional, on its own lattice, and HSE06's are single points on the r²SCAN+rVV10 structures. Energies, gaps and charges are taken on four k-points that include Γ, after a search for lower electronic states, which also tries spin in the main method, and in the others if the gap is narrow. A gap is between the last filled and the first empty level there, a defect's included. The smooth cutoff is centred at 570 eV, or 510 eV in HSE06. The film is a bulk cell with no surfaces, whose plane is held at this strain from the same composition's stress-free wurtzite phase (positive is tensile). Its height is free. The cations are in one fixed quasi-random arrangement. Coordinations are Hoppe's effective ones, with their weighted bond lengths. The layered structure is the wurtzite's own cell, relaxed with each column's mean buckling held at zero, so it needn't be a minimum. Two cells' levels are lined up by the mean electrostatic potential at their N atoms. There is no vibrational, surface or interface energy.", "known_errors": ["The checks against measurements give mean differences, for r²SCAN+rVV10 unless another method is named. Our marks were set beforehand. A value's is in brackets, and changes between compositions or stresses have to be within 50% of their size, with 80% going the right way.", "The lattice constant a, against AlScN and GaScN films: 0.8% off on 13 values (mark 1%); the changes are 31% off; 9 of 9 go the right way. This met our marks.", "The ratio c/a, against AlScN, AlBN, GaScN and ZnMgO films: 0.9% off on 20 values (mark 1.5%); the changes are 33% off; 12 of 12 go the right way. This met our marks.", "The HSE06 gap, against AlScN, AlBN, AlYN and ZnMgO films: 12% off on 13 values (mark 10%); the changes are 39% off; 7 of 8 go the right way. This missed our marks.", "The dopant's share past which rock salt is lower than wurtzite, against where it first appears in films: 33% off on 4 values (mark 25%). This missed our marks. It's 49% against 35 to 40% in AlScN, 37% against 58% in ZnMgO, and 19% against 30% in AlCrN.", "Other dopants weren't checked, nor the effects of vacancies or strain.", "VASP's r²SCAN+rVV10 differs by 1% on 7 energies (of 339 meV per formula unit on average).", "In undoped crystals, on 33 energies (of 350 meV per formula unit on average), the differences from the RPA are 3% for r²SCAN+rVV10, 5% for r²SCAN, 9% for PBEsol, 6% for LDA and 4% for HSE06.", "A doped cell's stress-free phases are searched twice, the second time harder. So a lower form may remain.", "Another quasi-random arrangement of the dopants changed 36 energies between phases by 5% on average, and 27 meV per formula unit at most."], "energy_over_the_wurtzite_phase_meV_per_formula_unit": {"layered hexagonal (held flat)": {"r²SCAN+rVV10": 556.8, "r²SCAN": 555.2, "PBEsol": 519.5, "LDA": 533.3, "HSE06": 547.5, "methods_agree_on_the_sign": "yes"}}, "lowest_of_these": {"r²SCAN+rVV10": "wurtzite", "r²SCAN": "wurtzite", "PBEsol": "wurtzite", "LDA": "wurtzite", "HSE06": "wurtzite"}, "changes": {"from": "AlN with Mg on 8.33% of the cation sites and Zr on 8.33% of the cation sites, as a (0001) film at 0% biaxial strain", "the layered hexagonal (held flat) phase's energy over the wurtzite phase's, in meV per formula unit": {"r²SCAN+rVV10": 233.8, "r²SCAN": 227.0, "PBEsol": 232.1, "LDA": 242.6, "HSE06": 230.0, "methods_agree_on_the_sign": "yes"}, "the wurtzite phase's gap, in eV": {"r²SCAN+rVV10": 0.06, "r²SCAN": 0.06, "PBEsol": 0.05, "LDA": 0.06, "HSE06": 0.04, "methods_agree_on_the_sign": "yes"}, "the wurtzite phase's last filled and first empty levels, in eV": {"HSE06": [-0.21, -0.17]}}, "phases": {"wurtzite": {"search": "PET-MAD relaxed 17 starts, of which 17 kept this phase, and r²SCAN+rVV10 refined 1.", "r²SCAN+rVV10": {"a_A": 3.079, "c_A": 5.111, "c_over_a": 1.66, "mean_u": 0.3762, "least_and_most_buckling_of_a_column_A": [0.42, 0.7], "volume_per_cation_site_A3": 20.98, "by_element": {"Al": {"coordination": 4.0, "bond_A": 1.87, "bader_charge_e": 2.5}, "Mg": {"coordination": 4.0, "bond_A": 2.019, "bader_charge_e": 1.69}, "Zr": {"coordination": 4.0, "bond_A": 2.032, "bader_charge_e": 2.27}, "N": {"coordination": 3.9, "bond_A": 1.888, "bader_charge_e": -2.41}}, "mean_stress_in_the_plane_GPa": -13.7}, "r²SCAN": {"a_A": 3.083, "c_A": 5.117}, "PBEsol": {"a_A": 3.087, "c_A": 5.122}, "LDA": {"a_A": 3.063, "c_A": 5.08}, "gap_eV": {"r²SCAN+rVV10": 2.99, "r²SCAN": 3.0, "PBEsol": 2.57, "LDA": 2.57, "HSE06": 3.77}}, "layered hexagonal (held flat)": {"r²SCAN+rVV10": {"a_A": 3.079, "c_A": 4.718, "c_over_a": 1.532, "mean_u": 0.5, "least_and_most_buckling_of_a_column_A": [0.0, 0.0], "volume_per_cation_site_A3": 19.37, "by_element": {"Al": {"coordination": 3.2, "bond_A": 1.773, "bader_charge_e": 2.52}, "Mg": {"coordination": 3.5, "bond_A": 1.918, "bader_charge_e": 1.69}, "Zr": {"coordination": 3.7, "bond_A": 1.973, "bader_charge_e": 2.28}, "N": {"coordination": 3.2, "bond_A": 1.792, "bader_charge_e": -2.43}}, "mean_stress_in_the_plane_GPa": -49.1}, "r²SCAN": {"a_A": 3.083, "c_A": 4.756}, "PBEsol": {"a_A": 3.087, "c_A": 4.679}, "LDA": {"a_A": 3.063, "c_A": 4.621}, "gap_eV": {"r²SCAN+rVV10": 2.24, "r²SCAN": 2.32, "PBEsol": 1.75, "LDA": 1.68, "HSE06": 2.97}, "last_filled_and_first_empty_levels'_shifts_from_the_wurtzite_phase_eV": {"HSE06": [1.24, 0.44]}}}, "r²SCAN+rVV10_structure_of_the_wurtzite_phase": {"cell_A": [[9.237, 0.0, 0.0], [0.0, 10.666, 0.0], [0.0, 0.0, 10.222]], "fractional_positions": {"Al": "0.9990 0.9999 0.9965; 0.1657 0.2467 0.9973; 0.0018 0.1613 0.2496; 0.1649 0.4077 0.2484; 0.9991 0.9984 0.5001; 0.1631 0.2444 0.5005; 0.9998 0.1651 0.7491; 0.1640 0.4120 0.7531; 0.0046 0.5023 0.9939; 0.1598 0.7557 0.9948; 0.0013 0.6730 0.2536; 0.1631 0.9261 0.2504; 0.9969 0.5009 0.5098; 0.1613 0.7583 0.5039; 0.0007 0.6683 0.7493; 0.1650 0.9192 0.7491; 0.3329 0.0003 0.9950; 0.5017 0.2478 0.9986; 0.3319 0.1680 0.2482; 0.5019 0.4031 0.2471; 0.5034 0.2427 0.4999; 0.3343 0.1638 0.7486; 0.3322 0.4923 0.0006; 0.5001 0.7554 0.9891; 0.5002 0.9302 0.2533; 0.5022 0.7584 0.5116; 0.4987 0.9196 0.7498; 0.8321 0.2464 0.9911; 0.6665 0.1592 0.2520; 0.6690 0.9975 0.5002; 0.8335 0.2446 0.5072; 0.6648 0.1650 0.7481; 0.8344 0.4159 0.7537; 0.6641 0.4998 0.9908; 0.8374 0.7532 0.9912; 0.8373 0.9233 0.2517; 0.6718 0.4977 0.5153; 0.8370 0.7522 0.5093; 0.6686 0.6690 0.7500; 0.8350 0.9180 0.7497", "Mg": "0.3328 0.0028 0.4998; 0.5016 0.4095 0.7562; 0.3305 0.6701 0.7603; 0.6671 0.0004 0.9976", "Zr": "0.3270 0.6707 0.2304; 0.3338 0.4948 0.4998; 0.8383 0.4124 0.2500; 0.6680 0.6768 0.2546", "N": "0.9991 0.0024 0.1838; 0.1619 0.2470 0.1843; 0.9967 0.1648 0.4359; 0.1472 0.4105 0.4321; 0.9987 0.0023 0.6850; 0.1649 0.2482 0.6868; 0.0002 0.1662 0.9350; 0.1657 0.4133 0.9393; 0.0150 0.5098 0.1824; 0.1491 0.7640 0.1814; 0.9984 0.6637 0.4386; 0.1549 0.9148 0.4305; 0.0007 0.4995 0.6932; 0.1556 0.7565 0.6851; 0.0010 0.6656 0.9349; 0.1650 0.9189 0.9370; 0.3311 0.0027 0.1868; 0.5038 0.2417 0.1867; 0.3319 0.1827 0.4297; 0.5212 0.4105 0.4323; 0.3306 0.9992 0.6974; 0.4994 0.2373 0.6801; 0.3329 0.1684 0.9382; 0.4986 0.4156 0.9536; 0.3337 0.4816 0.1942; 0.5021 0.7699 0.1758; 0.3339 0.6798 0.4374; 0.5110 0.9123 0.4335; 0.3227 0.4947 0.6912; 0.5086 0.7545 0.6910; 0.3292 0.6636 0.9715; 0.4898 0.9144 0.9318; 0.6703 0.9981 0.1979; 0.8338 0.2372 0.1810; 0.6715 0.1646 0.4375; 0.8344 0.4145 0.4514; 0.6695 0.9992 0.6865; 0.8343 0.2503 0.6906; 0.6658 0.1772 0.9300; 0.8364 0.4179 0.9446; 0.6572 0.4987 0.1808; 0.8456 0.7574 0.1814; 0.6682 0.6643 0.4550; 0.8349 0.9130 0.4382; 0.6766 0.5040 0.6945; 0.8354 0.7508 0.6911; 0.6679 0.6679 0.9407; 0.8443 0.9130 0.9314"}}, "run_times": ["one phase's search with PET-MAD, and its r²SCAN+rVV10 relaxations in our DFT code (96 atoms): 162 s on 4 vCPUs (AMD EPYC).", "one phase's search with PET-MAD, and its r²SCAN+rVV10 relaxations in our DFT code (96 atoms): 140 s on 8 vCPUs (AMD EPYC).", "one phase's r²SCAN+rVV10 relaxations in our DFT code as a clamped film, with starts and steps from PET-MAD (96 atoms): 112 s on 8 vCPUs (Intel Xeon).", "one route's r²SCAN+rVV10 relaxations and elastic bands in our DFT code, with starts and steps from PET-MAD (96 atoms): 678 s on 8 vCPUs (AMD EPYC 9755).", "r²SCAN+rVV10 single points in our DFT code, with a search for lower electronic states and Bader charges (96 atoms): 498 s on 8 vCPUs (Intel Xeon 6975P-C).", "the phases, bands and saddle relaxed again in r²SCAN, in our DFT code, with steps from PET-MAD (96 atoms): 385 s on 8 vCPUs (AMD EPYC 9755).", "r²SCAN single points in our DFT code, with a search for lower electronic states (96 atoms): 148 s on 8 vCPUs (AMD EPYC 9755).", "the phases, bands and saddle relaxed again in PBEsol, in our DFT code, with steps from PET-MAD (96 atoms): 380 s on 8 vCPUs (AMD EPYC 9755).", "PBEsol single points in our DFT code, with a search for lower electronic states (96 atoms): 36 s on 8 vCPUs (AMD EPYC 9755).", "the phases, bands and saddle relaxed again in LDA, in our DFT code, with steps from PET-MAD (96 atoms): 487 s on 8 vCPUs (AMD EPYC 9755).", "LDA single points in our DFT code, with a search for lower electronic states (96 atoms): 39 s on 8 vCPUs (AMD EPYC 9755).", "HSE06 single points in our DFT code, with a search for lower electronic states (96 atoms): 25 s on one H100."]}